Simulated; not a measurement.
{"formula": "Sc3GaTe6", "space_group": "Cmc2_1", "property": "point defect", "of": {"defect": "Zr on Sc's site", "site": ["Sc", "4a", 0, 0.0924, 0]}, "method": {"name": "HSE06 supercell at one k-point, with the atoms held where r²SCAN+rVV10 left them after a search in PBEsol, and corrected for its size", "program": "VASP 6.6.1, with our DFT code for the band gap and the permittivities, and pydefect 0.10.1 for the correction", "known_error": "Twenty donors' levels were 0.13 eV from measured ones on average, but the eight deeper than 0.1 eV were 0.3 off and the worst 1.2."}, "notes": ["Where Zr has a partly filled d or f shell, its levels are less sure, since its structures and spins are r²SCAN's, and a hybrid too can misplace such a shell.", "A DX centre isn't ruled out, since the search has missed that deep state of charge −1 in other such donors. Only the nearest neighbours are listed, so longer bonds may be left out.", "A shallow level's depth isn't the hybrid's own, since the model takes its mass and permittivity from the study in r²SCAN.", "The remaining notes are on the crystal's structure and ground state.", "Without spin–orbit coupling, a narrow gap in r²SCAN+rVV10 of a compound of Sb, Te, Hg or Tl can be too wide as well as too narrow."], "caution": "Some of these results are doubtful; see the notes after them.", "values": {"host_band_gap_eV": 1.05, "stable_charges": [1, 0], "further_charges_may_be_stable": true, "transition_levels": [{"charges": "+1/0", "above_valence_band_eV": 1.03, "below_conduction_band_eV": 0.03, "kind": "shallow donor"}]}, "structure": {"cell": {"a": 11.577, "b": 14.314, "c": 6.951}, "sites": [["Sc", "4a", 0, 0.0924, 0], ["Sc", "8b", 0.1815, 0.4036, 0.11], ["Ga", "4a", 0, 0.2938, 0.6392], ["Te", "4a", 0, 0.2793, 0.267], ["Te", "4a", 0, 0.462, 0.7975], ["Te", "8b", 0.1648, 0.039, 0.3017], ["Te", "8b", 0.1721, 0.225, 0.8374]], "relaxed_in": "r²SCAN+rVV10", "starting_structure": "a calculated one from the Alexandria database"}, "ground_state": {"method": "r²SCAN+rVV10", "program": "our DFT code", "energy_above_hull_meV_per_atom": 108, "magnetic_order": "none"}, "notes_on_the_results": {"notes": ["Charges from +1 to −1 were calculated, in a supercell of 60 atoms whose images lie 11.5 Å apart. There, at one mean-value k-point, away from Γ, VASP relaxed nine defect structures with PBEsol, and then, with r²SCAN+rVV10, the best at each charge that the defect held. A relaxation stops, often at its first step in the second functional, once it is predicted to gain under 4 meV more in the first or 8 meV in the second, and that gain is counted. One that runs out of steps may have up to 50 meV left. The size correction (after Kumagai and Oba) uses a static permittivity of 18 to 20 by axis. Of two sites it is on the one that is lowest at a charge of +1, by 0.21 eV in PBEsol. Its other charges were started only there, and on another site its levels may differ.", "VASP then ran HSE06 on two of the defect's structures and on the perfect cell, with the atoms held. Those are the states that were stable in r²SCAN or might become so, and the hybrid hasn't tested any other charge. The valence-band top is the perfect cell's highest level, moved by r²SCAN's step from its k-point to the true top, and the gap of 1.1 eV is HSE06's by our DFT code. These values leave out spin–orbit coupling, which narrows the ground state's gap by 0.07 eV.", "As the Fermi level rises through the gap, the defect's charge goes from +1 to 0. (+1/0) is shallow: no deeper state of its electron was found, and a hydrogen-like model with a calculated band mass of 0.68 free-electron masses binds it by roughly 0.027 eV. No negative state was found to be stable in the gap.", "Counting from the valence-band top, the study from r²SCAN+rVV10's energies, in the same gap, has (+1/0) shallow, about 0.027 eV from the conduction-band bottom by a hydrogen-like model.", "At a charge of +1, it has 7 Te at 2.89 to 3.22 Å, where Sc had 7 Te at 2.94 to 3.26 Å.", "In HSE06 some of the charge is in a band at a charge of 0, so that state is left out.", "These further numbers aren't settled. A state at a charge of 0 isn't counted, since some of the charge is in a band. If it is counted, then by HSE06's own states, at +1 and 0, (+1/0) lies 0.17 eV below the conduction-band bottom. The energy of so spread an electron depends on the cell. At its one k-point, the perfect crystal's lowest empty level lies 0.05 eV above the conduction-band bottom, and the electron gains up to 0.08 eV by exchange with itself."]}, "run_times": {"this_property": ["Our DFT code, r²SCAN single point, 2 runs (20 atoms): 39 s (16 k-points) and 1.7 min (64 k-points) on 4 vCPUs (Intel Xeon).", "Our DFT code, r²SCAN single point with band energies, 2 runs (20 atoms, 48 k-points): 62 s (bands at 20 k-points) and 2.0 min (bands at 67 k-points) on 16 vCPUs (AMD EPYC).", "Our DFT code, r²SCAN single point with band energies, 2 runs (20 atoms): 1.7 min (54 k-points, bands at 4 k-points) and 2.2 min (48 k-points, bands at 7 k-points) on 4 vCPUs (Intel Xeon).", "Our DFT code, HSE06 single point with band energies (20 atoms, 36 k-points, bands at 3 k-points): 5.1 min on 32 vCPUs (Intel Xeon).", "Our DFT code, r²SCAN DFPT Γ-point phonons, permittivity and Born charges with their ground state (20 atoms, 64 k-points, 240-point k-mesh for the field's response in a reduced basis): 1.9 h on 16 vCPUs (AMD EPYC).", "pydefect, finite-size charge corrections, 9 runs: 2 to 3 s each on 4 vCPUs (AMD EPYC), summing to 24 s.", "Its runs, timed or not, include those on the perfect crystal, and the semilocal search for the defect's structures."]}}